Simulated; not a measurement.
{"step": "MoO2(acac)* → MoO2* + acac*", "abbreviations": {"acac": "acetylacetonate, C5H7O2"}, "face": "Mo(110)", "about": "Part of a network of reactions for the thermal atomic layer deposition of Mo on itself. The slab was cut from the crystal at rev-vdW-DF2's lattice (a = 3.149 Å), and is 6.7 Å thick, with its lowest 50% of atoms held. In rev-vdW-DF2's tests of this slab with Cl, CO and an adatom, a finer k-mesh than the energies' moved an energy of adsorption by up to 0.03 eV (1.5%), a wider cell (where the site was the same) by 0.02 eV (0.8%), and more held layers by 0.02 eV (0.9%), where the percentages are of those energies' mean size. ", "method": "Plane-wave PAW DFT in our DFT code. rev-vdW-DF2 made the structures and vibrations, from starts that learned potentials proposed, and r²SCAN+rVV10, optB88-vdW and RPBE are single points on those structures. optB88-vdW is close kin to rev-vdW-DF2, so their agreement shows little, and RPBE has no dispersion, so it binds large fragments too weakly. A star marks what is adsorbed. Each fragment is alone in its cell on a clean face, where a film that grows is crowded and rough. Energies are electronic, with no zero-point energy unless they say so. The slab is Mo100, with its lowest 50 atoms held, in a cell of 1.75 nm² by 25 Å, with a dipole correction. Its k-mesh is 2×2 shifted for structures and 3×3 for energies, which are extrapolated from a Gaussian smearing of 0.2 eV. Each energy had a search for lower electronic states. rev-vdW-DF2's also tested for a magnet, and the other methods have spin only where it found one. Wavenumbers are with the slab held still, so by the reduced mass the stretch of a bond to one of its atoms is too low, by up to about half where that atom is much the lighter. Reactants and products are each at their lowest found, and apart, from runs that aren't among those timed here. Atoms count as bonded within 1.22 times the sum of their covalent radii plus 0.1 Å, and hollows of different stacking aren't told apart.", "search": "The learned potential PET-MAD began 32 scans, and refined the lowest. DFT tried 1 of the lowest paths, and a lower one may exist. Moves between sites and conformers are taken to be faster than the step. One calculator jumped between all these structures, which is the likely cause of any warning on its trajectory's energy.", "known_errors": ["Against 15 barriers of small molecules on Ru, Rh, Ir and NiAl, derived from measurements (three are those of functionals that match molecular beams, one of them RPBE), the mean absolute error was 0.41 eV (46% of the mean size) in rev-vdW-DF2, 0.50 (55%) in r²SCAN+rVV10, 0.35 (39%) in optB88-vdW and 0.16 (18%) in RPBE. On average rev-vdW-DF2 put the 7 from the gas 0.56 eV (77%) too low, the 5 splittings on the surface 0.29 eV (31%) too low and the 3 recombinations 0.28 eV (22%) too high. In rev-vdW-DF2, 29 differences between them of over 0.2 eV (0.87 on average) were 58% off, and 86% had the right sign. So rev-vdW-DF2 missed our pass mark (0.2 eV and 25%, with differences under 50% off and 85% right in sign). RPBE met it. Trends between faces are barely tested. No measured case had a halogen, a precursor or a large ligand, or was on Mo or a silicide.", "In all 26 whole reactions that were checked against tabulated enthalpies (of metal halides, carbonyls and RuO₄), all four methods put the way from the gaseous precursor to the film too far uphill, by a mean 1.6 to 1.9 eV a molecule (47% to 57% of the mean size). Their spread doesn't show this error, and how it's shared among the steps is unknown.", "A random 162 steps were searched again on PET-MAD alone, about three times as hard and from another seed. In rev-vdW-DF2 its top was over 0.1 eV lower (about 14% of a typical barrier) in 24, and that much higher in 11. Only 10 of the lower ones were converged saddles that lead to the products, and those were at most 0.5 eV lower.", "As a test of the program alone, VASP made r²SCAN+rVV10 single points on the same structures for 1099 steps of smaller fragments without spin. Its barriers differed from our DFT code's by a mean 0.004 eV (0.6% of their mean size), and by at most 0.03."], "outcome": "The top is a saddle that was converged on DFT's forces, with a negative curvature along its mode. DFT relaxations from its two sides gave the structures before and after it. Those could stop at 0.05 eV/Å, so either may be a shelf and no true minimum.", "top_above_the_reactants_eV": {"rev-vdW-DF2": 0.8, "r²SCAN+rVV10": 0.93, "optB88-vdW": 0.58, "RPBE": 0.42, "range": "0.51 eV, 75% of their mean size (0.35 eV without RPBE)"}, "reaction_energy_eV": {"rev-vdW-DF2": -0.36, "r²SCAN+rVV10": -0.35, "optB88-vdW": -0.49, "RPBE": -0.63, "range": "0.28 eV, 61% of their mean size (0.14 eV without RPBE)", "signs": "agree"}, "rates": {"about": "By transition-state theory, at kT/h over the highest in free energy of the top and the two sides, with no tunnelling, diffusion or count of equivalent paths. Where two fragments meet, a constant is per site, and is to be multiplied by both coverages. The adsorbate's atoms vibrate harmonically on a rigid slab, with imaginary modes and those under 50 cm⁻¹ raised to that, which understates the entropy of what is loosely bound.", "°C": [200, 300, 400], "forward": {"rev-vdW-DF2_zero_point_change_to_the_top_eV": 0.04, "rev-vdW-DF2_prefactor_over_the_top_at_300_°C_per_s": "1.2e+14", "log10_rate_constant_per_s": {"rev-vdW-DF2": [5.1, 6.7, 7.8], "r²SCAN+rVV10": [3.6, 5.5, 6.8], "optB88-vdW": [7.4, 8.6, 9.5], "RPBE": [9.1, 10.0, 10.7], "range": [5.5, 4.5, 3.9], "range_without_RPBE": [3.8, 3.1, 2.7]}}, "backward": {"rev-vdW-DF2_zero_point_change_to_the_top_eV": 0.02, "rev-vdW-DF2_prefactor_over_the_top_at_300_°C_per_s": "2.5e+13", "log10_rate_constant_per_s": {"rev-vdW-DF2": [0.8, 3.0, 4.6], "r²SCAN+rVV10": [-0.5, 1.9, 3.7], "optB88-vdW": [1.8, 3.9, 5.3], "RPBE": [1.9, 3.9, 5.4], "range": [2.4, 2.0, 1.7], "range_without_RPBE": [2.3, 2.0, 1.6]}}}, "in_rev-vdW-DF2": {"apart": {"MoO2(acac)*": "Mo to 4 Mo; H to 1 Mo (×2); C to 2 Mo (×2); O to 1 Mo (×2); C to 1 Mo (×2); O to 3 Mo (×2)", "MoO2*": "Mo to 4 Mo; O to 3 Mo (×2)", "acac*": "C to 1 Mo (×2); O to 2 Mo (×2); C to 2 Mo"}, "along_the_path": {"before": {"eV_against_the_top_on_the_structures_mesh": -0.29, "parting_Mo1–C10_Å": 2.25, "bonded": "Mo to 4 Mo; O to 2 Mo (×2); O to 3 Mo (×2)"}, "top": {"eV_against_the_top_on_the_structures_mesh": 0.0, "parting_Mo1–C10_Å": 3.12, "bonded": "Mo to 4 Mo; O to 2 Mo (×2); O to 3 Mo (×2)"}, "after": {"eV_against_the_top_on_the_structures_mesh": -0.05, "parting_Mo1–C10_Å": 3.93, "bonded": "Mo to 4 Mo; O to 2 Mo (×2); O to 3 Mo (×2)"}}, "at_the_top": {"bonds_to_the_slab_Å": {"Mo1–Mo(s)": [2.35, 2.43, 3.01, 3.09], "O7–Mo(s)": [2.15, 2.19], "O15–Mo(s)": [2.17, 2.19], "O16–Mo(s)": [2.1, 2.18, 2.31], "O17–Mo(s)": [2.09, 2.16, 2.27]}, "own_bonds_Å": {"C2–C6": 1.49, "C6–O7": 1.32, "C6–C8": 1.41, "C8–C10": 1.41, "C10–C11": 1.5, "C10–O15": 1.32, "Mo1–O16": 2.07, "Mo1–O17": 2.09}, "bader_charge_e": -2.56, "bader_charges_e": {"Mo1": 0.64, "C2": 0.02, "C6": 0.63, "O7": -1.19, "C8": -0.07, "C10": 0.61, "C11": 0.01, "O15": -1.18, "O16": -1.13, "O17": -1.13}, "work_function_eV": {"clean": 4.84, "with_it": 3.99}, "d_band_centre_of_the_bonded_atoms_when_clean_eV": -0.2, "largest_move_of_a_slab_atom_Å": 0.18, "wavenumbers_cm-1": "40i 71 81 95 117 136 162 171 183 202 212 213 225 235 264 289 366 384 401 421 427 440 453 534 548 643 783 907 923 983 993 1002 1005 1157 1256 1298 1334 1346 1353 1396 1403 1416 1435 1493 2829 2915 2961 2969 3034 3048 3094", "structure_Å": "Mo1 0.00 0.00 1.84; C2 -3.71 -2.22 3.58; H3 -4.43 -3.04 3.69; H4 -4.20 -1.46 2.94; H5 -3.50 -1.78 4.56; C6 -2.48 -2.69 2.89; O7 -2.68 -3.27 1.72; C8 -1.19 -2.46 3.39; H9 -1.13 -1.97 4.36; C10 0.03 -2.95 2.86; C11 1.32 -2.83 3.61; H12 2.12 -2.48 2.94; H13 1.24 -2.15 4.46; H14 1.62 -3.83 3.97; O15 0.07 -3.71 1.79; O16 2.01 -0.35 1.50; O17 -1.98 0.55 1.46; Mo(s) -2.16 -1.07 0.04; Mo(s) 0.57 -1.26 -0.06; Mo(s) -0.52 1.54 0.04; Mo(s) 2.20 1.33 0.12; Mo(s) -1.33 -3.77 0.13; Mo(s) -4.06 -3.67 0.07; Mo(s) 1.41 -3.87 0.06; Mo(s) 3.28 -1.24 0.09; Mo(s) -3.27 1.45 0.08"}}, "notes": ["Whatever has over nine atoms other than H is in a wider cell than the rest. Each energy is taken against its own cell's clean slab."], "run_times": ["a search for a fragment's poses with the learned potential PET-MAD (117 atoms): 1,458 s on 16 vCPUs (Intel Xeon).", "a search for a step's saddles with the learned potential PET-MAD (117 atoms): 2,206 s on 16 vCPUs (AMD EPYC).", "rev-vdW-DF2 search for a saddle and its ends in our DFT code, with the learned potential PET-MAD choosing the steps (117 atoms): 3,050 s on 16 vCPUs (AMD EPYC).", "rev-vdW-DF2 relaxation of a slab in our DFT code (100 atoms): 112 s on 16 vCPUs (AMD EPYC).", "rev-vdW-DF2 single point on a slab in our DFT code, with a search for lower electronic states, 3 runs (100 to 117 atoms): 64 to 1,095 s each on 16 vCPUs (AMD EPYC, Intel Xeon).", "r²SCAN+rVV10 single point on a slab in our DFT code, with a search for lower electronic states, 2 runs (100 to 117 atoms): 253 to 319 s each on 16 vCPUs (AMD EPYC).", "optB88-vdW single point on a slab in our DFT code, with a search for lower electronic states, 2 runs (100 to 117 atoms): 78 to 121 s each on 16 vCPUs (AMD EPYC).", "RPBE single point on a slab in our DFT code, with a search for lower electronic states, 2 runs (100 to 117 atoms): 63 to 98 s each on 16 vCPUs (AMD EPYC).", "rev-vdW-DF2 force constants of an adsorbate by finite differences in our DFT code, 3 runs (117 atoms): 2,944 to 6,999 s each on 16 vCPUs (Intel Xeon)."]}